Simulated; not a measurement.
{"formula": "Na3Am2(BO3)3", "space_group": "Amm2", "property": "relaxed structure and formation energy", "method": {"name": "r²SCAN", "program": "dft", "known_error": "On compounds of Pa to Cm in our tests, with or without rVV10, it missed over 50 measured formation enthalpies by 0.07 to 0.08 eV per atom and 147 volumes by 2.2% on average."}, "notes": ["DFT took every step of the relaxation. No distortion of lower symmetry was looked for, except any that an order of spins or orbitals brings, so the crystal may be unstable against one.", "The values with spin–orbit coupling rest on a further run, with no atom moved and the spins started along c. All the others leave it out. With Pa to Cm we haven't tested the coupling's effect on the formation energy against measurement, and it can differ much between functionals and between programs.", "The hull is built from a list of measured and predicted phases of these elements, in the same method. Most of those were relaxed by a learned potential and then loosely by DFT, which in a few left the potential's cell as it was.", "In our tests the cohesive energies of Th to Cm missed by up to 1 eV per atom.", "The density takes Am's mass number as 243.", "A label such as Na1 counts that element's sites, in the structure's order.", "Our list of phases has no other structure of this formula, so none was compared.", "Nearly all the compounds of Am from which the hull is built are copies of like elements' compounds, so a missing competing phase is likelier than usual.", "A partly filled 5f shell has several states in r²SCAN, and a calculation can end in one that is up to 0.1 eV per atom above the lowest, with another gap and another ranking of the magnetic orders. In our tests against measurement, r²SCAN bound trivalent americium too weakly, by about 0.8 eV for each Am atom, and tetravalent by 0.4. So it can make americium divalent where it really isn't.", "The moments on americium are the spins alone, without the orbital moment. In trivalent americium, the usual kind, the orbital moment cancels the spin, so americium may really have no moment.", "Americium has no stable isotope, so this crystal is radioactive.", "Its two gaps alone don't show whether spin–orbit coupling has inverted the bands.", "With spin–orbit coupling a gap in r²SCAN is usually too narrow, unless the bands are inverted, so it needn't be nearer the real one than the gap without.", "r²SCAN can choose the wrong magnetic order, or give one to a crystal that really has none."], "values": {"formation_energy_eV_per_atom": -2.676, "energy_above_hull_meV_per_atom": 14, "cohesive_energy_eV_per_atom": 5.73, "band_gap_eV": 0.44, "gap_is_direct": true, "least_direct_gap_eV": 0.44, "density_g_per_cm3": 6.01, "volume_Å3_per_atom": 11.89, "magnetic_order": "antiferromagnetic", "kind_of_order_is_decided_in_this_method": true, "net_moment_μB_per_formula_unit": 0.0, "formation_energy_with_spin_orbit_eV_per_atom": -2.687, "band_gap_with_spin_orbit_eV": 0.27, "dimensions_of_bonding": 3, "is_polar": true, "nearest_neighbours_Å": {"B–O": 1.37, "Na–O": 2.33, "Am–O": 2.4}, "neighbours": {"Na1": "6 O (2 at 2.43 and 4 at 2.80 Å, the nearest two 104° apart) [2 more O at 3.23 Å]", "Na2": "8 O (2 at 2.43, 4 at 2.50 and 2 at 2.73 Å)", "Na3": "7 O (4 at 2.33, 2 at 2.52 and 1 at 2.79 Å)", "Am": "9 O at 2.40 to 2.68 Å", "B1 and B2": "3 O at 1.37 to 1.39 Å", "O1 and O3": "1 B at 1.37 to 1.39 Å, 2 Am at 2.40 to 2.57 Å and 3 Na at 2.52 to 2.80 Å", "O2 and O4": "1 B at 1.37 to 1.38 Å, 2 Na at 2.33 to 2.50 Å and 2 Am at 2.45 to 2.68 Å"}, "shortest_distances_of_other_pairs_Å": {"Na–B": 2.61, "Am–B": 2.88, "Na–Na": 2.98, "Na–Am": 3.34, "Am–Am": 3.63}, "lowest_mixture_of_other_formulas": [{"formula": "Na3Am(BO3)2", "space_group": "P2_1/c", "share_of_atoms": 0.706, "formation_energy_eV_per_atom": -2.545, "structure_is_by_analogy": true}, {"formula": "AmBO3", "space_group": "Cmcm", "share_of_atoms": 0.294, "formation_energy_eV_per_atom": -3.038, "structure_is_by_analogy": true}], "energy_above_that_mixture_meV_per_atom": 14}, "structure": {"cell": {"a": 5.081, "b": 11.242, "c": 7.08}, "sites": [["Na", "2a", 0, 0, 0], ["Na", "2a", 0, 0, 0.4215], ["Na", "2b", 0.5, 0, 0.6747], ["Am", "4e", 0.5, 0.2147, 0.3065], ["B", "2b", 0.5, 0, 0.0855], ["B", "4d", 0, 0.2186, 0.6288], ["O", "2b", 0.5, 0, 0.2811], ["O", "4d", 0, 0.1708, 0.2107], ["O", "4e", 0.5, 0.1052, 0.9887], ["O", "8f", 0.2361, 0.1614, 0.595]], "relaxed_in": "r²SCAN", "before_relaxation": {"source": "a guess, made by putting other elements into another crystal's structure, with its cell estimated from like compounds, by learned potentials and a fit to DFT's volumes", "space_group": "Amm2", "cell": {"a": 5.047, "b": 11.078, "c": 7.164}, "sites": [["Na", "2a", 0, 0, 0], ["Na", "2a", 0, 0, 0.4195], ["Na", "2b", 0.5, 0, 0.6676], ["Am", "4e", 0.5, 0.212, 0.2959], ["B", "2b", 0.5, 0, 0.0707], ["B", "4d", 0, 0.2186, 0.6211], ["O", "2b", 0.5, 0, 0.2638], ["O", "4d", 0, 0.1707, 0.2052], ["O", "4e", 0.5, 0.1064, 0.9785], ["O", "8f", 0.2358, 0.1623, 0.5859]]}}, "notes_on_the_results": {"notes": ["Through its 6 O, Na1 shares edges with 5 Na, 4 Am and 2 B, and corners with 4 Am and 2 B. Through its 8 O, Na2 shares faces with 2 Na and 4 Am, edges with 1 Na and 2 B, and corners with 2 Na, 4 Am and 4 B. Through its 7 O, Na3 shares faces with 2 Na and 4 Am, edges with 2 Na and 1 B, and corners with 2 Am and 5 B. Through its 9 O, Am shares faces with 4 Na and 2 Am, edges with 2 Na and 3 B, and corners with 5 Na, 3 Am and 3 B. Through its 3 O, B1 shares edges with 3 Na and 2 Am, and corners with 3 Na and 2 Am. Through its 3 O, B2 shares edges with 1 Na and 2 Am, and corners with 4 Na and 2 Am.", "The formation energy is relative to bcc Na, distorted double hcp Am (antiferromagnetic in r²SCAN, unlike the real metal), α-rhombohedral B and O₂ molecules.", "The relaxed crystal is itself among the listed phases, one built by analogy with a form of Na₃La₂B₃O₉.", "The band gap is direct, at the zone-boundary point k = (0.5, 0.5, 0.5). r²SCAN puts the filled 5f levels of americium too high and the empty ones too low, so the real gap may be much wider than r²SCAN's, as it was by 1.5 to 2 eV in our tests of three dioxides. Here k is in the reciprocal axes of the conventional cell."]}, "run_times": {"relaxation_and_ground_state": ["r²SCAN single point, 5 runs (17 atoms, spin-polarised): from 64 s (64 k-points, light settings) to 86 s (75 k-points, light settings) on 4 vCPUs (Intel Xeon), summing to 6.1 min.", "r²SCAN single point, 11 runs (spin-polarised): from 8 s (34 atoms, 32 k-points, light settings) to 2.2 min (34 atoms, 96 k-points) on 16 vCPUs, summing to 7.8 min.", "r²SCAN relaxation, 2 runs (spin-polarised): 75 s (17 atoms, 90 k-points, 12 steps) and 83 s (34 atoms, 45 k-points, 6 steps) on 16 vCPUs (AMD EPYC).", "r²SCAN single point with band energies, 4 runs (17 atoms, spin-polarised): from 30 s (75 k-points, bands at 20 k-points) to 2.4 min (192 k-points, bands at 194 k-points) on 16 vCPUs, summing to 5.2 min.", "r²SCAN+SOC single point with band energies, 2 runs (17 atoms, 75 k-points): 88 s (bands at 20 k-points) and 9.1 min (with a search for the band edges over many further k-points) on 16 vCPUs.", "Together these used 7.4 vCPU-hours."]}}